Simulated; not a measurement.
{"formula": "CuRuF5", "space_group": "Imm2", "property": "Mössbauer parameters", "of": {"nucleus": "99Ru"}, "method": {"name": "r²SCAN", "program": "dft", "known_error": "In our tests its isomer shifts missed 11 measured ones by 0.06 mm/s on average, of a range of 1.9."}, "notes": ["The parameters are for atoms at rest. Velocities are for the γ ray of 89.4 keV. The coupling is eQVzz, for the excited level's tabulated quadrupole moment Q of +231 mb (Stone, IAEA, INDC(NDS)-0833, 2021).", "The hyperfine field rests on the calculated magnetic order, leaves out its orbital and dipolar parts, which can be as large, and isn't given as a value. In our tests on two oxides, with parallel spins, it was 0.9 and 2.9 times the measured one.", "The isomer shift is against Ru metal, from the density at the nucleus by a straight line that is fitted to the measured shifts of 11 sites. Four of those are complex ions, which we calculated in salts of our own choice. We haven't compared this nucleus's calculated couplings with measured ones.", "The gradients are those of the magnetic state, whose order, uneven filling of the orbitals or slight distortion can give a site a gradient or an asymmetry that the structure's symmetry forbids.", "The gradient at Ru depends on how its open d shell is filled, which spin–orbit coupling, left out here, can change. In our tests on four salts of Fe with nearly degenerate d orbitals, the splittings were mostly 1.6 to 3 times too large.", "The remaining notes are on the crystal's structure and ground state.", "Without a U, r²SCAN can turn an insulating oxide or halide with moments into a metal.", "r²SCAN can give a metal moments that are too large, or that the real one lacks, and can choose the wrong order."], "caution": "The crystal's structure or ground state is in some doubt; see the notes after the results.", "values": {"sites": {"Ru": {"isomer_shift_mm_per_s": -0.63, "quadrupole_coupling_mm_per_s": -0.87, "Vzz_1e21_V_per_m2": -11.3, "asymmetry": 0.54, "Vzz_axis": "along c (towards a neighbouring F)", "contact_hyperfine_field_T": null}}}, "structure": {"cell": {"a": 6.435, "b": 7.603, "c": 3.934}, "sites": [["Cu", "2a", 0, 0, 0], ["Ru", "2b", 0, 0.5, 0.0635], ["F", "2b", 0, 0.5, 0.5636], ["F", "4c", 0.199, 0, 0.5611], ["F", "4d", 0, 0.2446, 0.0835]], "relaxed_in": "r²SCAN", "starting_structure": "a calculated one from the Alexandria database"}, "ground_state": {"method": "r²SCAN", "program": "dft", "energy_above_hull_meV_per_atom": 90, "magnetic_order": "ferromagnetic"}, "notes_on_the_results": {"notes": ["At Ru the calculation gives a contact hyperfine field of −28.4 T, counted as positive along the crystal's net spin moment.", "By Löwdin's projections, Ru's d orbitals hold 6.03 electrons, and dxy + dx²−y² − (dxz + dyz)/2 − dz² is −0.47, with z along the axis of Vzz. These counts move charge from anions to cations, so they compare only between sites with like neighbours, and to about 0.03 electron. A positive imbalance makes Vzz more positive, but uneven p orbitals, which aren't counted, often outweigh it.", "The remaining notes are on the crystal's structure and ground state.", "The ground state leaves out spin–orbit coupling, which is strong on Ru, and can change or remove the moments, and with them the order and any gap."]}, "run_times": {"this_property": ["r²SCAN single point with electric field gradients, 2 runs (7 atoms, spin-polarised): 54 s (2,304 k-points) and 1.9 min (4,608 k-points) on 16 vCPUs (AMD EPYC).", "r²SCAN single point (7 atoms, 1,152 k-points, spin-polarised): 39 s on 16 vCPUs (AMD EPYC).", "Together these used 56 vCPU-minutes."]}}